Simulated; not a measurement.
{"formula": "AlTi4Te8", "space_group": "F-43m", "property": "electric field gradients and quadrupole couplings", "method": {"name": "r²SCAN+rVV10", "program": "dft", "known_error": "In our tests on 74 crystals, none a known magnet or with a U, 83 quadrupole couplings lay typically 10% from the measured ones, but small ones can be far off, and in four salts with nearly degenerate d orbitals Fe's Mössbauer splittings were mostly 1.6 to 3 times too large."}, "notes": ["The gradients are for atoms at rest. Vzz is the tensor's principal value of largest size. A coupling is the size of eQVzz/h, for the isotope's tabulated quadrupole moment Q (Stone, IAEA, INDC(NDS)-0833, 2021). A site's number counts its element's sites in the structure's order.", "Spin–orbit coupling is left out, which can move the gradients at and beside Te. In our tests it moved some heavy elements' by next to nothing, and Bi's in Bi₂Se₃ by over half.", "The remaining notes are on the crystal's structure and ground state.", "r²SCAN+rVV10 can choose the wrong magnetic order, or give one to a crystal that really has none."], "caution": "The crystal's structure or ground state is in some doubt; see the notes after the results.", "structure": {"cell": {"a": 11.261}, "sites": [["Al", "4a", 0, 0, 0], ["Ti", "16e", 0.3917, 0.3917, 0.3917], ["Te", "16e", 0.1346, 0.1346, 0.1346], ["Te", "16e", 0.6304, 0.6304, 0.6304]], "relaxed_in": "r²SCAN+rVV10", "starting_structure": "a calculated one, made by putting other elements into a structure from the Materials Project or the Crystallography Open Database and relaxing it with the learned potential PET-OMat"}, "values": {"sites": {"Al": {"Vzz_1e21_V_per_m2": -0.58, "asymmetry": 0.0, "isotope": "27Al", "quadrupole_coupling_size_MHz": 2.07, "highest_NQR_line_MHz": 0.621}, "Ti": {"Vzz_1e21_V_per_m2": -2.68, "asymmetry": 0.71, "isotope": "49Ti", "quadrupole_coupling_size_MHz": 16.0, "highest_NQR_line_MHz": 3.25}, "Te1": {"Vzz_1e21_V_per_m2": 20.9, "asymmetry": 0.0}, "Te2": {"Vzz_1e21_V_per_m2": -2.24, "asymmetry": 0.74}}}, "ground_state": {"method": "r²SCAN+rVV10", "program": "dft", "energy_above_hull_meV_per_atom": 7, "magnetic_order": "antiferromagnetic"}, "notes_on_the_results": {"notes": ["The gradients are those of the magnetic state, whose order, uneven filling of the orbitals or slight distortion can give a site a gradient or an asymmetry that the structure's symmetry forbids. Where it makes a site's atoms differ, the largest is given. Vzz runs from −2.68 to +1.57 at Ti, from +17.3 to +20.9 at Te1 and from −2.24 to −1.29 at Te2. An NQR line leaves out the hyperfine field of that order, which would split it.", "The remaining notes are on the crystal's structure and ground state.", "In its magnetic order, a distortion strains the crystal by up to 0.2% and shifts atoms by up to 0.09 Å, which is averaged out in the structure that is given.", "Calculated moments can open a gap as narrow as this crystal's in one that is really a metal, as r²SCAN's do in TaSe₂, though a real gap may also be wider."]}, "run_times": {"this_property": ["r²SCAN+rVV10 single point with electric field gradients (26 atoms, 256 k-points, spin-polarised): 2.6 min on 16 vCPUs (AMD EPYC)."]}}